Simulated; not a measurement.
{"formula": "ZrTi6Sb6", "space_group": "P6/mmm", "property": "Mössbauer parameters", "of": {"nucleus": "121Sb"}, "method": {"name": "r²SCAN", "program": "dft", "known_error": "In our tests its isomer shifts missed 16 measured ones by 0.5 mm/s on average, and its quadrupole couplings missed 83 measured ones of various elements, three of them Sb's, by 10% in the median."}, "notes": ["The parameters are for atoms at rest. Velocities are for the γ ray of 37.13 keV. The coupling is eQVzz, for the ground level's tabulated quadrupole moment Q of −543 mb (Stone, IAEA, INDC(NDS)-0833, 2021). A site's number counts its element's sites in the structure's order.", "The isomer shift is against InSb, from the density at the nucleus by a straight line that is fitted to the measured shifts of 16 sites. In our tests that line put InSb itself at +0.47 mm/s, and not at zero. How well it ranks similar crystals hasn't been tested.", "Spin–orbit coupling is left out, which can move the gradients at and beside Sb. In our tests it moved some heavy elements' by next to nothing, and Bi's in Bi₂Se₃ by over half."], "caution": "Some of these results are doubtful; see the notes after them.", "values": {"sites": {"Sb1": {"isomer_shift_mm_per_s": 1.47, "quadrupole_coupling_mm_per_s": 8.03, "Vzz_1e21_V_per_m2": -18.3, "asymmetry": 0, "Vzz_axis": "along c"}, "Sb2": {"isomer_shift_mm_per_s": 0.6, "quadrupole_coupling_mm_per_s": 9.98, "Vzz_1e21_V_per_m2": -22.8, "asymmetry": 0, "Vzz_axis": "along c"}, "Sb3": {"isomer_shift_mm_per_s": 1.1, "quadrupole_coupling_mm_per_s": -1.91, "Vzz_1e21_V_per_m2": 4.37, "asymmetry": 0, "Vzz_axis": "along c (towards a neighbouring Zr)"}}, "mean_isomer_shift_mm_per_s": 1.06}, "structure": {"cell": {"a": 5.676, "c": 9.308}, "sites": [["Zr", "1a", 0, 0, 0], ["Ti", "6i", 0.5, 0, 0.2517], ["Sb", "2c", "1/3", "2/3", 0], ["Sb", "2d", "1/3", "2/3", 0.5], ["Sb", "2e", 0, 0, 0.3119]], "relaxed_in": "r²SCAN", "starting_structure": "a guess, made by putting other elements into another crystal's structure, and relaxing or resizing it with learned potentials"}, "ground_state": {"method": "r²SCAN", "program": "dft", "energy_above_hull_meV_per_atom": 0, "magnetic_order": "none"}, "notes_on_the_results": {"notes": ["At Sb3, a coarser mesh of k-points changes the quadrupole coupling by 0.10 mm/s.", "By Löwdin's projections, Sb1's valence shell holds 1.56 s and 3.74 p electrons, of which the p orbital along the axis of Vzz holds 1.33 electrons, and the two across it 1.20 each on average; Sb2's valence shell holds 1.61 s and 3.59 p electrons, of which the p orbital along the axis of Vzz holds 1.32 electrons, and the two across it 1.13 each on average; Sb3's valence shell holds 1.60 s and 3.72 p electrons, of which the p orbital along the axis of Vzz holds 1.21 electrons, and the two across it 1.25 each on average. These counts move charge from anions to cations, so they compare only between sites with like neighbours, and to about 0.03 electron. In our tests an imbalance of under 0.2 electron followed the gradient poorly. In a few test crystals an s electron was worth about −19 mm/s of shift, and a p electron +1."]}, "run_times": {"this_property": ["r²SCAN single point with electric field gradients (13 atoms, 847 k-points): 10 s on 16 vCPUs (AMD EPYC).", "r²SCAN single point with electric field gradients (13 atoms, 486 k-points): 32 s on 4 vCPUs (Intel Xeon).", "r²SCAN single point (13 atoms, 486 k-points): 39 s on 4 vCPUs (AMD EPYC).", "Together these used 7.4 vCPU-minutes."]}}